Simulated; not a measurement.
{"material": "amorphous Zr₀.₉Ba₀.₁O₁.₉ on 4H-SiC", "family": "amorphous insulators on GaN and silicon carbide", "design": {"channel": "4H-SiC", "host": "Zr", "guest": "Ba", "share": 0.1, "nitrogen": 0}, "what": "one cell of amorphous Zr₀.₉Ba₀.₁O₁.₉", "formula": "Ba3Zr31O65", "method": "Quenched from the melt with the learned potential PET-MAD, which also gave the vibrations, and relaxed with its cell in r²SCAN (our DFT code). The gap with vibrations is from one snapshot, so its difference from the gap at rest is noisy. A gap is at Γ. It passes over one filled level for every 20 anions, and up to as many empty ones that are spread over fewer than ten atoms. The optical permittivity is from r²SCAN in VASP.", "check_against_measurements": {"summary": "Barriers for holes were compared with 18 photoemission values from three groups, mostly of simple oxides on GaN. A change of insulator within one group's values was 0.63 eV off, against 1.03 eV for predicting no change, but among the metal oxides alone it was hardly better than predicting no change. Barriers for electrons failed the same check (1.6 eV off, no better than no change), and oxynitrides, the interface's own dipole and the other properties are unchecked.", "properties": {"barrier for holes": {"bar": "missed, with an error in a change of 0.63 eV, where 0.5 was allowed and predicting no change gives 1.03", "least_change_taken_as_resolved": "0.65 eV"}}, "failed": {"barrier for electrons": "an error in a change of 1.63 eV, against a bar of 0.50 and 1.60 for predicting no change"}}, "known_limit": "Against 12 measured cases on GaN and SiC, ten of this method's conduction edges were within about 0.8 eV, as often high as low. MgO's was about 3 eV too low, and that of an oxide of Al and Ti 1.5 eV too high. So a change in the barrier for electrons between insulators was no better than predicting none.", "caveats": ["By our own rule, a cell is partly crystallised if its cations' strongest Bragg peak is over half a perfect crystal's. Glassy ones have 0.15 to 0.4 of it, and some lie between.", "The hybrid's gaps of these glasses can miss those of real films by about 2 eV either way. Silica's is 9.9 eV against a measured 8.9 (Afanas'ev and Stesmans, 2000), and MgO's barriers on GaN are 2.3 eV for holes and 0.1 for electrons, against a measured 1.2 and 2.8 (Supardan and colleagues, 2019)."], "quench_ps": 13.8, "partly_crystallised": false, "density_g_cm3": 5.557, "optical_permittivity_zz": 4.478, "gap_ev": {"r2scan": 4.203, "hse06": 5.279, "dielectric_dependent_pbe0": 5.793, "dielectric_dependent_pbe0_with_vibrations": 5.389}, "cations": {"Ba": {"anions_around": 7.667, "median_bond_angstrom": 2.82}, "Zr": {"anions_around": 7.0, "median_bond_angstrom": 2.162}}, "largest_force_left_ev_angstrom": 0.047, "structure_from_learned_potential": {"lattice_angstrom": [[10.942, 0.0, 0.0], [0.0, 10.942, 0.0], [0.0, 0.0, 10.942]], "sites_fractional": [["O", 0.884, 0.4413, 0.3775], ["Zr", 0.1762, 0.926, 0.2925], ["Zr", 0.6508, 0.1605, 0.4144], ["Zr", 0.8976, 0.359, 0.209], ["O", 0.8803, 0.4225, 0.8613], ["O", 0.8185, 0.2063, 0.2762], ["O", 0.3323, 0.0197, 0.3316], ["Zr", 0.9412, 0.6337, 0.4325], ["Zr", 0.9013, 0.5958, 0.7456], ["Zr", 0.3708, 0.5939, 0.0423], ["O", 0.7289, 0.5469, 0.6906], ["O", 0.5175, 0.696, 0.6463], ["Zr", 0.4079, 0.0333, 0.5169], ["Zr", 0.3559, 0.3188, 0.908], ["O", 0.2381, 0.7884, 0.7856], ["O", 0.3637, 0.7819, 0.1015], ["O", 0.4379, 0.1644, 0.9897], ["O", 0.9928, 0.1892, 0.7958], ["Zr", 0.232, 0.5933, 0.783], ["O", 0.7194, 0.1862, 0.7936], ["Zr", 0.3929, 0.1026, 0.1667], ["Ba", 0.5555, 0.4012, 0.2118], ["O", 0.2304, 0.4519, 0.9367], ["O", 0.0227, 0.0314, 0.2142], ["O", 0.9711, 0.7387, 0.6035], ["O", 0.0121, 0.1653, 0.5563], ["O", 0.8443, 0.7137, 0.882], ["O", 0.9139, 0.6669, 0.1265], ["O", 0.7751, 0.4638, 0.1186], ["Zr", 0.531, 0.8372, 0.032], ["O", 0.8693, 0.0011, 0.029], ["O", 0.8321, 0.308, 0.5882], ["Zr", 0.0525, 0.372, 0.9315], ["O", 0.8014, 0.0759, 0.499], ["O", 0.5082, 0.9944, 0.6955], ["O", 0.4119, 0.6489, 0.8611], ["O", 0.2818, 0.5435, 0.1998], ["Zr", 0.7178, 0.3435, 0.9072], ["O", 0.7876, 0.9815, 0.2692], ["O", 0.6559, 0.5218, 0.906], ["O", 0.155, 0.3453, 0.6402], ["O", 0.1763, 0.2211, 0.9256], ["Zr", 0.7783, 0.8936, 0.8876], ["O", 0.2796, 0.1677, 0.5396], ["O", 0.2335, 0.0172, 0.1023], ["O", 0.0852, 0.5566, 0.3319], ["Zr", 0.1478, 0.8254, 0.5847], ["O", 0.0592, 0.5437, 0.8194], ["O", 0.3131, 0.2703, 0.1948], ["Ba", 0.3808, 0.6466, 0.4445], ["O", 0.5596, 0.6508, 0.0924], ["O", 0.6934, 0.2438, 0.0527], ["Zr", 0.9479, 0.0945, 0.3794], ["O", 0.3537, 0.1995, 0.7549], ["O", 0.6117, 0.8017, 0.859], ["O", 0.099, 0.8179, 0.1515], ["O", 0.6395, 0.0135, 0.9497], ["O", 0.9473, 0.5117, 0.5844], ["O", 0.5644, 0.9936, 0.4355], ["Zr", 0.0114, 0.3486, 0.5224], ["O", 0.0813, 0.9496, 0.9219], ["O", 0.6515, 0.3442, 0.4038], ["O", 0.5643, 0.1699, 0.2484], ["O", 0.1496, 0.9855, 0.6747], ["O", 0.1922, 0.6671, 0.9911], ["Zr", 0.0943, 0.6287, 0.1568], ["Zr", 0.8591, 0.1389, 0.6809], ["Zr", 0.6983, 0.0764, 0.1292], ["Zr", 0.2282, 0.8545, 0.9746], ["O", 0.3989, 0.9184, 0.9124], ["Zr", 0.1632, 0.1588, 0.7039], ["Zr", 0.2105, 0.3877, 0.2825], ["O", 0.5438, 0.3194, 0.8249], ["Zr", 0.3788, 0.3256, 0.5895], ["O", 0.8205, 0.9601, 0.7269], ["Zr", 0.5432, 0.5425, 0.7481], ["O", 0.5374, 0.4522, 0.5812], ["Zr", 0.0572, 0.0895, 0.0284], ["O", 0.3458, 0.8659, 0.5759], ["O", 0.214, 0.641, 0.6086], ["Zr", 0.7302, 0.456, 0.5211], ["O", 0.1981, 0.7816, 0.4001], ["O", 0.0732, 0.9712, 0.4384], ["O", 0.922, 0.7921, 0.3447], ["O", 0.4505, 0.433, 0.0165], ["O", 0.7556, 0.6254, 0.447], ["O", 0.5137, 0.1991, 0.5431], ["Zr", 0.4305, 0.8268, 0.7459], ["O", 0.0561, 0.2791, 0.34], ["O", 0.0559, 0.4444, 0.115], ["O", 0.7315, 0.8161, 0.0793], ["Zr", 0.8975, 0.8596, 0.1771], ["Zr", 0.743, 0.6276, 0.0322], ["Ba", 0.7203, 0.8474, 0.531], ["O", 0.9598, 0.2512, 0.0509], ["O", 0.3127, 0.4073, 0.4298], ["O", 0.3633, 0.4518, 0.739], ["O", 0.5345, 0.9743, 0.1511], ["Zr", 0.5374, 0.1225, 0.8283]]}, "structure_after_r2scan": {"lattice_angstrom": [[10.771, -0.2, 0.044], [-0.2, 11.294, 0.302], [0.044, 0.302, 10.526]], "sites_fractional": [["O", 0.9365, 0.4445, 0.3648], ["Zr", 0.1486, 0.9136, 0.2917], ["Zr", 0.6527, 0.1595, 0.4267], ["Zr", 0.8675, 0.3394, 0.2098], ["O", 0.8745, 0.4024, 0.8463], ["O", 0.8138, 0.1699, 0.2789], ["O", 0.3077, 0.0148, 0.3475], ["Zr", 0.9949, 0.6472, 0.4307], ["Zr", 0.8972, 0.5933, 0.7408], ["Zr", 0.3751, 0.5893, 0.0436], ["O", 0.7318, 0.5316, 0.6592], ["O", 0.5364, 0.7056, 0.6309], ["Zr", 0.3849, 0.0451, 0.5295], ["Zr", 0.3605, 0.3258, 0.9105], ["O", 0.237, 0.788, 0.7829], ["O", 0.3577, 0.7731, 0.1105], ["O", 0.4422, 0.1704, 0.9998], ["O", 0.9864, 0.1697, 0.8353], ["Zr", 0.2282, 0.5907, 0.7885], ["O", 0.7115, 0.1914, 0.8011], ["Zr", 0.3763, 0.1055, 0.1816], ["Ba", 0.5249, 0.3977, 0.2415], ["O", 0.2326, 0.4507, 0.9452], ["O", 0.01, 0.0255, 0.223], ["O", 0.9791, 0.735, 0.6175], ["O", 0.0278, 0.1611, 0.5885], ["O", 0.8374, 0.7164, 0.8688], ["O", 0.8869, 0.6699, 0.1286], ["O", 0.7626, 0.4597, 0.0992], ["Zr", 0.5241, 0.8444, 0.0443], ["O", 0.8918, 0.9755, 0.0118], ["O", 0.8517, 0.306, 0.5808], ["Zr", 0.0506, 0.358, 0.9157], ["O", 0.8049, 0.0818, 0.511], ["O", 0.497, 0.0047, 0.7], ["O", 0.4132, 0.6441, 0.8458], ["O", 0.3197, 0.5152, 0.2131], ["Zr", 0.7047, 0.3562, 0.9146], ["O", 0.7569, 0.9504, 0.263], ["O", 0.658, 0.5356, 0.881], ["O", 0.1289, 0.3397, 0.7141], ["O", 0.1853, 0.2224, 0.9405], ["Zr", 0.7728, 0.8892, 0.8826], ["O", 0.2685, 0.1924, 0.5401], ["O", 0.227, 0.009, 0.1108], ["O", 0.1115, 0.5959, 0.2867], ["Zr", 0.1602, 0.8324, 0.5979], ["O", 0.0454, 0.5527, 0.8479], ["O", 0.2984, 0.2673, 0.2133], ["Ba", 0.3695, 0.6547, 0.422], ["O", 0.5506, 0.6489, 0.0997], ["O", 0.7137, 0.244, 0.0655], ["Zr", 0.9635, 0.1004, 0.399], ["O", 0.3555, 0.2034, 0.7592], ["O", 0.6011, 0.8103, 0.8568], ["O", 0.0857, 0.8178, 0.123], ["O", 0.6401, 0.013, 0.9602], ["O", 0.9694, 0.5093, 0.5831], ["O", 0.5601, 0.0077, 0.4531], ["Zr", 0.0464, 0.3467, 0.5391], ["O", 0.1293, 0.9922, 0.8844], ["O", 0.7123, 0.3499, 0.3592], ["O", 0.5539, 0.1702, 0.2556], ["O", 0.2248, 0.996, 0.6547], ["O", 0.2018, 0.6669, 0.9846], ["Zr", 0.0605, 0.6236, 0.1114], ["Zr", 0.8572, 0.1477, 0.6968], ["Zr", 0.679, 0.078, 0.1444], ["Zr", 0.2274, 0.8583, 0.9739], ["O", 0.3993, 0.9182, 0.9134], ["Zr", 0.166, 0.1398, 0.7383], ["Zr", 0.1828, 0.3915, 0.2661], ["O", 0.5422, 0.3262, 0.8133], ["Zr", 0.3729, 0.3328, 0.5881], ["O", 0.8286, 0.968, 0.724], ["Zr", 0.5434, 0.5446, 0.7156], ["O", 0.5109, 0.4669, 0.5359], ["Zr", 0.0517, 0.0893, 0.026], ["O", 0.3599, 0.8542, 0.5611], ["O", 0.2098, 0.6389, 0.6095], ["Zr", 0.7796, 0.4582, 0.4903], ["O", 0.174, 0.774, 0.4149], ["O", 0.0725, 0.9679, 0.4602], ["O", 0.9523, 0.8059, 0.341], ["O", 0.465, 0.4333, 0.0157], ["O", 0.8058, 0.6293, 0.4263], ["O", 0.5082, 0.2197, 0.5289], ["Zr", 0.4382, 0.824, 0.7398], ["O", 0.0482, 0.2592, 0.3481], ["O", 0.0456, 0.4385, 0.1194], ["O", 0.7184, 0.8096, 0.073], ["Zr", 0.8813, 0.8559, 0.1738], ["Zr", 0.725, 0.6273, 0.0262], ["Ba", 0.7367, 0.8456, 0.5093], ["O", 0.9679, 0.2443, 0.0659], ["O", 0.2254, 0.4121, 0.4551], ["O", 0.36, 0.4537, 0.7346], ["O", 0.5106, 0.9739, 0.1647], ["Zr", 0.5316, 0.1242, 0.8332]]}, "run_times": ["r²SCAN and HSE06 on the channel's crystal in our DFT code (8 atoms): 8 s on 16 vCPUs (Intel Xeon).", "melt, quench and vibrations of the glass with PET-MAD, 6 runs (99 atoms): 1,685 to 2,262 s each on 4 vCPUs (AMD EPYC, Intel Xeon).", "r²SCAN relaxation of the glass in our DFT code, 6 runs (99 atoms): 126 to 374 s each on 16 vCPUs (AMD EPYC).", "levels of the glass in our DFT code, once with HSE06 and twice with dielectric-dependent PBE0, 6 runs (99 atoms): 277 to 723 s each on 16 vCPUs (AMD EPYC, Intel Xeon).", "melt and quench of the insulator on the channel with PET-MAD, 10 runs (270 atoms): 706 to 1,478 s each on 16 vCPUs (AMD EPYC, Intel Xeon).", "r²SCAN relaxation of the stack in our DFT code, 10 runs (366 atoms): 231 to 493 s each on 16 vCPUs (AMD EPYC, Intel Xeon)."]}